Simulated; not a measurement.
{"formula": "Zn4Te3Se", "space_group": "P-43m", "property": "surface energy and band edges", "of": {"face": "(1 0 0)", "terminations": ["half a plane of Zn, with TeSe at 1.44 Å beneath it as cut", "half a plane of Zn, with 2 Te at 1.55 Å beneath it as cut"]}, "method": {"name": "r²SCAN+rVV10 on a slab, with HSE06 for the band edges that are marked so", "program": "dft", "known_error": "In our tests on ten faces, ionisation energies were on average 0.4 eV off in HSE06 and 0.8 in r²SCAN, and up to 1.1 and 1.7 too low (MgO), and seven faces' affinities 0.3 and 0.4 eV off on average, and up to 0.9 and 1.2; the surface energy is untested."}, "notes": ["The cut leaves half of one plane on each side, and a face that ends in a whole plane can have very different values.", "The cut breaks 8.4 Zn–Te (2.62 Å) and 2.8 Zn–Se (2.49 Å) bonds per nm², for the two new faces together.", "The slab's two sides differ, so its energy and stress are their means, and any pair of numbers is in the order of the terminations.", "The slab is bare and stoichiometric. A learned potential (PET-OMat) chose its cut and starting positions, from which r²SCAN+rVV10 relaxed it, with its middle held. A reconstruction may have been missed.", "The remaining notes are on the crystal's structure and ground state.", "The gap in r²SCAN+rVV10 is typically 20 to 30% too narrow, by our tests.", "With spin–orbit coupling a gap in r²SCAN+rVV10 is usually too narrow, so it needn't be nearer the real one than the gap without."], "caution": "Some of these results are doubtful; see the notes after them.", "structure": {"cell": {"a": 5.974}, "sites": [["Zn", "4e", 0.2406, 0.2406, 0.2406], ["Te", "3c", 0, 0.5, 0.5], ["Se", "1a", 0, 0, 0]], "relaxed_in": "r²SCAN+rVV10", "starting_structure": "an ordered model of a disordered alloy, made by putting other elements into a structure from the Materials Project or the Crystallography Open Database and relaxing it with the learned potential PET-OMat", "slab": {"atoms": 32, "thickness_A": 23.9, "surface_cell": {"a": 5.97, "b": 5.97, "gamma": 90.0}}}, "values": {"mean_surface_energy_J_per_m2": 0.58, "ionisation_energy_eV": [5.27, 5.2], "electron_affinity_eV": [3.69, 3.62], "ionisation_energy_hse06_eV": [5.52, 5.46], "electron_affinity_hse06_eV": [3.43, 3.37], "mean_tensile_surface_stress_averaged_over_directions_N_per_m": -0.1, "outer_atoms_move_out_from_slab_middle_A": [{"Zn": -1.28}, {"Zn": -1.38}]}, "ground_state": {"method": "r²SCAN+rVV10", "program": "dft", "energy_above_hull_meV_per_atom": 18, "magnetic_order": "none"}, "notes_on_the_results": {"notes": ["Relaxing moves Zn atoms by up to 1.4 Å, so the values are of a face that has rearranged, and may no longer end as it was cut.", "The values leave out spin–orbit coupling, which takes the crystal's gap from 1.58 to 1.34 eV, and can move both band edges."]}, "run_times": {"this_property": ["The learned potential PET-OMat, first guess at the structure, which DFT may not use (8 atoms): 9 s on 4 vCPUs (Intel Xeon).", "The learned potential PET-OMat, screening and relaxations of candidate slabs, 4 runs (at most 128 atoms): from 57 s (1 face) to 2.3 min (9 faces) on 16 vCPUs, summing to 5.9 min.", "r²SCAN+rVV10 single point, 12 runs: from 6 s (8 atoms, 80 k-points) to 2.6 min (8 atoms, 1,134 k-points) on 4 vCPUs, summing to 10 min.", "r²SCAN+rVV10 single point, 9 runs: from 20 s (32 atoms, 16 k-points, cell with vacuum) to 14 min (96 atoms, 21 k-points, cell with vacuum) on 16 vCPUs, summing to 32 min.", "r²SCAN+rVV10 relaxation in a fixed cell, 3 runs (cell with vacuum): from 44 s (24 atoms, 6 k-points, 4 steps) to 2.9 min (24 atoms, 9 k-points, 5 steps) on 4 vCPUs, summing to 4.8 min.", "r²SCAN+rVV10 relaxation in a fixed cell (32 atoms, 9 k-points, cell with vacuum, 4 steps): 22 s on 16 vCPUs (AMD EPYC).", "r²SCAN+rVV10 single point with band energies, 2 runs (cell with vacuum): 64 s (32 atoms, 16 k-points, bands at 24 k-points) and 71 s (40 atoms, 12 k-points, bands at 22 k-points) on 16 vCPUs (AMD EPYC).", "r²SCAN+rVV10 single point with band energies, 2 runs (8 atoms, bands at 1 k-point): 5 s (32 k-points) and 8 s (54 k-points) on 4 vCPUs (AMD EPYC).", "HSE06 single point with band energies (8 atoms, 54 k-points, bands at 1 k-point): 21 s on 16 vCPUs (AMD EPYC).", "HSE06 single point, 2 runs (24 atoms, cell with vacuum): 8.2 min (9 k-points) and 8.3 min (6 k-points) on 16 vCPUs (AMD EPYC).", "Together these used 16 vCPU-hours.", "These runs were for 6 cuts of its faces together."]}}